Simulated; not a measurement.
{"formula": "YSc2Ru", "space_group": "Cmcm", "property": "relaxed structure and formation energy", "method": {"name": "r²SCAN", "program": "dft", "known_error": "On alloys and other crystals with few anions or none in our tests, it missed measured formation enthalpies by 0.05 eV per atom and volumes by 1.5% on average. Its competing phases and elements may have used any of our builds. Put on one zero, their energies agreed within 0.13 meV per atom in nine of ten, but about one magnetic run in fifty ended in another state."}, "notes": ["A learned potential took the relaxation's first steps, and DFT finished it. No distortion of lower symmetry was looked for, except any that an order of spins or orbitals brings, so the crystal may be unstable against one.", "The hull is built from a list of measured and predicted phases of these elements, in the same method. Most of those were relaxed by a learned potential and then loosely by DFT, which in a few left the potential's cell as it was.", "In our tests the cohesive energies of 22 transition metals missed by 0.4 eV per atom on average, and a compound carries its elements' errors in proportion.", "The states at the Fermi level are averaged over about 0.1 eV.", "The formation energy is relative to hcp Y (ferromagnetic in r²SCAN, unlike the real metal; the moments lower that metal by about 40 meV per Y atom), hcp Sc (ferromagnetic in r²SCAN, unlike the real metal; the moments lower that metal by about 40 meV per Sc atom) and hcp Ru.", "Our list of phases has no other structure of this formula, so none was compared."], "caution": "Some of these results are doubtful; see the notes after them.", "structure": {"cell": {"a": 3.818, "b": 11.448, "c": 8.463}, "sites": [["Y", "4c", 0, 0.0677, 0.25], ["Sc", "8f", 0, 0.3512, 0.0664], ["Ru", "4c", 0, 0.753, 0.25]], "relaxed_in": "r²SCAN", "before_relaxation": {"source": "a calculated one from the Alexandria database", "space_group": "Cmcm", "cell": {"a": 3.842, "b": 11.307, "c": 8.479}, "sites": [["Y", "4c", 0, 0.0654, 0.25], ["Sc", "8f", 0, 0.3524, 0.0652], ["Ru", "4c", 0, 0.7531, 0.25]]}}, "values": {"formation_energy_eV_per_atom": -0.322, "energy_above_hull_meV_per_atom": 58, "cohesive_energy_eV_per_atom": 4.94, "band_gap_eV": 0.0, "states_at_fermi_level_per_eV_per_atom": 0.91, "unenhanced_sommerfeld_coefficient_mJ_per_K2_per_mol_of_atoms": 2.16, "density_g_per_cm3": 5.03, "volume_Å3_per_atom": 23.12, "magnetic_order": "ferromagnetic", "kind_of_order_is_decided_in_this_method": false, "net_moment_μB_per_formula_unit": 0.57, "dimensions_of_bonding": 3, "is_polar": false, "nearest_neighbours_Å": {"Sc–Ru": 2.71, "Y–Ru": 2.85}, "neighbours": {"Y": "3 Ru (2 at 2.85 and 1 at 3.60 Å, the nearest two 84° apart) and 10 Sc (4 at 3.42, 4 at 3.49 and 2 at 3.60 Å)", "Sc": "3 Ru (2 at 2.71 and 1 at 2.93 Å), 4 Sc (1 at 3.11, 2 at 3.21 and 1 at 3.59 Å) and 5 Y (2 at 3.42, 2 at 3.49 and 1 at 3.60 Å)", "Ru": "6 Sc (4 at 2.71 and 2 at 2.93 Å) and 3 Y (2 at 2.85 and 1 at 3.60 Å)"}, "shortest_distances_of_other_pairs_Å": {"Y–Y": 3.82, "Ru–Ru": 3.82}, "lowest_mixture_of_other_formulas": [{"formula": "Sc2Ru", "space_group": "I4/mmm", "share_of_atoms": 0.75, "formation_energy_eV_per_atom": -0.506, "structure_is_from": "OQMD"}, {"formula": "Y", "share_of_atoms": 0.25}], "energy_above_that_mixture_meV_per_atom": 58}, "notes_on_the_results": {"notes": ["The magnetic order is undecided, since a rougher run with opposed spins, which are slight within the atomic spheres, ended near or below parallel spins and wasn't followed up. DFT often gives a metal weak moments that the real one lacks, so this one's may not be real."]}, "run_times": {"relaxation_and_ground_state": ["The learned potential PET-MAD, first guess at the structure, which DFT may not use (8 atoms): 13 s on 4 vCPUs (AMD EPYC).", "r²SCAN single point, 11 runs (8 atoms): from 10 s (162 k-points, light settings) to 71 s (162 k-points, spin-polarised, light settings) on 4 vCPUs (AMD EPYC), summing to 5.9 min.", "r²SCAN single point (8 atoms, 432 k-points, spin-polarised): 22 s on 16 vCPUs (AMD EPYC).", "r²SCAN relaxation, 2 runs (8 atoms): 18 s (432 k-points, 6 steps) and 37 s (240 k-points, spin-polarised, 7 steps) on 16 vCPUs (AMD EPYC).", "r²SCAN single point with band energies (8 atoms, 432 k-points, bands at 217 k-points, spin-polarised): 28 s on 16 vCPUs (AMD EPYC).", "Together these used 52 vCPU-minutes."]}}